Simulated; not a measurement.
{"formula": "BaAg2In3", "space_group": "C2/m", "property": "Bader charges", "method": {"name": "r²SCAN, with Bader's analysis of the density", "program": "our DFT code", "known_error": "In our tests on over 100 crystals, our DFT code's and VASP's mean charges of an element differed by 0.01 e in the median, and by about 0.3 e at most, in perchlorates, where our DFT code's match a calculation with all the electrons."}, "notes": ["Sites are numbered by element in the order of the structure's list, and are given only where an element's atoms differ by 0.05 e or more.", "A Bader charge is not an oxidation state: in a salt it's usually smaller, and in an alloy it also counts how the atoms share the space.", "Our own script averages the atoms' charges, and gives any maximum of the density on a bond between two like atoms of a non-metal or metalloid to those atoms.", "Electrons between the atoms, as in an electride, count as an atom's unless the density has a maximum there."], "structure": {"cell": {"a": 18.49, "b": 4.662, "c": 11.415, "beta": 105.71}, "sites": [["Ba", "2a", 0, 0, 0], ["Ba", "4i", 0.1568, 0, 0.7033], ["Ag", "4i", 0.2011, 0, 0.1175], ["Ag", "4i", 0.3536, 0, 0.5399], ["Ag", "4i", 0.4753, 0, 0.222], ["In", "2d", 0, 0.5, 0.5], ["In", "4i", 0.0453, 0, 0.354], ["In", "4i", 0.2116, 0, 0.3751], ["In", "4i", 0.3329, 0, 0.0378], ["In", "4i", 0.3723, 0, 0.7991]], "relaxed_in": "r²SCAN", "starting_structure": "a calculated one from the Alexandria database"}, "values": {"mean_charges_e": {"Ba": 1.27, "Ag": -0.6, "In": -0.03}, "charges_of_unlike_sites_e": {"In1": -0.09, "In2": 0.0, "In3": 0.01, "In4": -0.01, "In5": -0.08}, "mean_basin_volumes_Å3": {"Ba": 28.5, "Ag": 25.5, "In": 26.1}}, "ground_state": {"method": "r²SCAN", "program": "our DFT code", "energy_above_hull_meV_per_atom": 41, "magnetic_order": "none"}, "run_times": {"this_property": ["Our DFT code, r²SCAN single point with Bader charges (18 atoms, 225 k-points): 56 s on 16 vCPUs (Intel Xeon)."]}}